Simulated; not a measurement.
{"series": "XPS lines: A vacancy of O (3-fold in the interior), in a stack of orthorhombic Hf₀.₅Zr₀.₅O₂ between W(001) electrodes with 6.0 more O per nm², by its depth", "what_changes": "its depth. The atom with the hole differs too, as each member says", "about": "These values are gathered from the members' own records, and the series may have further members that aren't given here. A pair of members is compared in the methods that have both. The methods disagree on it if two put it in opposite orders, each by more than any stated margin, and it's otherwise too close to tell if one is within that margin. Signs are counted likewise. A percentage is null where the mean size is within the margin. Agreement between methods doesn't show that they're right.", "quantities": [{"quantity": "the change that the defect makes in an atom's O 1s binding energy, in eV", "methods_and_checks": ["XPS binding energies by ΔSCF in VASP 6.6.1, with plane waves to 420 eV and PAW potentials, in the meta-GGA r²SCAN, the meta-GGA LAK and the GGA PBEsol, each self-consistent. A binding energy is the total energy with one core electron taken from one atom, less the ground state's, with the atoms held. The valence electrons relax about the hole. The hole is spherical and has no spin, and the other core electrons are frozen, so there are no multiplets, spin–orbit splittings, satellites or widths. The structures were relaxed beforehand in our DFT code's r²SCAN. The runs have the one k-point (¼, ¼, 0), 0.2 eV of Gaussian smearing and no spin. The electron goes to the Fermi level, so the cell stays neutral. The hole's periodic images are removed by this study's own model of a Gaussian charge between grounded plates, with the oxide's calculated optical permittivity. The metal's electrons screen the hole, partly on its own atom, whose gain is counted in the bands within about 1 eV of the Fermi level. Holes are made only in the metal and within about 5.5 Å of it, since in so small a cell a further one and its images can pull the oxide's conduction band down to the Fermi level. The defect has the lowest form that a search found near its site, from starts that were built by rule or proposed by learned potentials. It's named as it was built, and its bonds show what it became. Only a few of the added and near atoms have a hole. Most near ones were picked for a bond to an added atom or for the largest change of their potential in our DFT code, so they aren't typical. The Fermi level sets its charge. Its own images are removed by that model too, with the static permittivity and a charge that is fitted to the far atoms' levels. Each binding energy is calculated as a difference from the same line in a gas, and put on an absolute scale by the measured O 1s at 539.9 eV in H₂O (as given in Huang, J. Chem. Theory Comput., 20, 7990, 2024). A shift uses no measured value. Against measurements, this study's HSE06 values (r²SCAN's at metals) were off on average by 0.32 eV (28.4%) in 55 shifts of atoms at interfaces or defects (with the right sign in 50 of the 51 of 0.3 eV or more), 0.33 eV (12.1%) in 16 shifts between layers (with the right sign in 16 of the 16 of 0.3 eV or more) and 0.42 eV (42% of a typical shift of 1 eV) in 38 lines counted from another element's or from a metal's Fermi level. Our marks are 25% with nine right signs in ten for each of the first two groups, and 0.5 eV for the third. By those, the first misses. Without GeO₂'s values, whose miss led us to change Ge's PAW file, the first group was 0.29 eV (26.6%) off, and the first misses. 49 more measured values have no calculated one. A measured peak's assignment to a bonding is itself often inferred, and some were measured on another shell, as Ga's and Ge's 3d. Of the shifts in the first two groups, O's 12 were 0.50 eV (32.1%) off. As a test of the frozen core, HSE06's shifts between gas molecules were set against all-electron ΔSCF in PySCF: O 1s was, on average over 15 shifts, 0.02 eV (1%) off. Each value is one atom's, in one small model, and atoms of one bonding differ by a few tenths of an eV in a glass. The core is frozen but for the hole."], "members": [{"member": "a vacancy of O (built at O83), 2.1 Å into the orthorhombic Hf₀.₅Zr₀.₅O₂ from the electrode's outer plane at interface 1: O114, 2.3 Å from the defect's centre, with bonds to two Hf and two Zr", "r²SCAN": 0.54, "LAK": 0.55, "PBEsol": 0.48}, {"member": "a vacancy of O (built at O83), 2.1 Å into the orthorhombic Hf₀.₅Zr₀.₅O₂ from the electrode's outer plane at interface 1: O85, 1.8 Å from the defect's centre, with bonds to two Zr and one W", "r²SCAN": 0.41, "LAK": 0.46, "PBEsol": 0.3}, {"member": "a vacancy of O (built at O234), 3.9 Å into the orthorhombic Hf₀.₅Zr₀.₅O₂ from the electrode's outer plane at interface 2: O233, 2.1 Å from the defect's centre, with bonds to two Hf and two Zr", "note": "With the defect, 11 bonds beyond the defect's own atoms have formed or broken, so the changes include a rearrangement of the stack.", "r²SCAN": 0.51, "LAK": 0.53, "PBEsol": 0.43}, {"member": "a vacancy of O (built at O234), 3.9 Å into the orthorhombic Hf₀.₅Zr₀.₅O₂ from the electrode's outer plane at interface 2: O269, 2.0 Å from the defect's centre, with bonds to two Hf and one W", "note": "With the defect, 11 bonds beyond the defect's own atoms have formed or broken, so the changes include a rearrangement of the stack.", "r²SCAN": 0.4, "LAK": 0.41, "PBEsol": 0.34}, {"member": "a vacancy of O (built at O250), 1.4 Å outside the electrode's outer plane at interface 2: O271, 2.6 Å from the defect's centre, with bonds to two Hf and two W", "note": "With the defect, the defect has rebonded, and left the site at which it was built; O273 lies 2.6 Å from its own site in the clean stack; O273 has moved onto the site of O250.", "r²SCAN": 0.72, "LAK": 0.69, "PBEsol": 0.73}, {"member": "a vacancy of O (built at O250), 1.4 Å outside the electrode's outer plane at interface 2: O273, 0.1 Å from the defect's centre, with bonds to two W and one Hf", "note": "With the defect, the defect has rebonded, and left the site at which it was built; O273 lies 2.6 Å from its own site in the clean stack; O273 has moved onto the site of O250.", "r²SCAN": 0.54, "LAK": 0.56, "PBEsol": 0.49}], "agreement": {"margin": 0.1, "all methods": {"on_each_member's_sign": {"agree": 6, "disagree": 0}, "on_each_pair's_order": {"agree": 7, "disagree": 0, "too_close_to_tell": 8}}, "LAK against r²SCAN": {"on_each_member's_sign": {"agree": 6, "disagree": 0}, "on_each_pair's_order": {"agree": 8, "disagree": 0, "too_close_to_tell": 7}, "mean_difference": 0.0133, "mean_absolute_difference_as_percent_of_the_mean_size": 4.5, "mean_absolute_difference_in_changes_between_members_as_percent_of_their_mean_size": 21.8}, "PBEsol against r²SCAN": {"on_each_member's_sign": {"agree": 6, "disagree": 0}, "on_each_pair's_order": {"agree": 9, "disagree": 0, "too_close_to_tell": 6}, "mean_difference": -0.0583, "mean_absolute_difference_as_percent_of_the_mean_size": 11.9, "mean_absolute_difference_in_changes_between_members_as_percent_of_their_mean_size": 34.2}}}, {"quantity": "the change that the defect makes in an atom's W 4f binding energy, in eV", "methods_and_checks": ["XPS binding energies by ΔSCF in VASP 6.6.1, with plane waves to 420 eV and PAW potentials, in the meta-GGA r²SCAN, the meta-GGA LAK and the GGA PBEsol, each self-consistent. A binding energy is the total energy with one core electron taken from one atom, less the ground state's, with the atoms held. The valence electrons relax about the hole. The hole is spherical and has no spin, and the other core electrons are frozen, so there are no multiplets, spin–orbit splittings, satellites or widths. The structures were relaxed beforehand in our DFT code's r²SCAN. The runs have the one k-point (¼, ¼, 0), 0.2 eV of Gaussian smearing and no spin. The electron goes to the Fermi level, so the cell stays neutral. The hole's periodic images are removed by this study's own model of a Gaussian charge between grounded plates, with the oxide's calculated optical permittivity. The metal's electrons screen the hole, partly on its own atom, whose gain is counted in the bands within about 1 eV of the Fermi level. Holes are made only in the metal and within about 5.5 Å of it, since in so small a cell a further one and its images can pull the oxide's conduction band down to the Fermi level. The defect has the lowest form that a search found near its site, from starts that were built by rule or proposed by learned potentials. It's named as it was built, and its bonds show what it became. Only a few of the added and near atoms have a hole. Most near ones were picked for a bond to an added atom or for the largest change of their potential in our DFT code, so they aren't typical. The Fermi level sets its charge. Its own images are removed by that model too, with the static permittivity and a charge that is fitted to the far atoms' levels. Each binding energy is calculated as a difference from the same line in a gas, and put on an absolute scale by the measured W 4f₇/₂ at 37.92 eV in W(CO)₆ (as given in Chen, Lawrence Berkeley Laboratory preprint LBL-11443, 1980). A shift uses no measured value. Against measurements, this study's HSE06 values (r²SCAN's at metals) were off on average by 0.32 eV (28.4%) in 55 shifts of atoms at interfaces or defects (with the right sign in 50 of the 51 of 0.3 eV or more), 0.33 eV (12.1%) in 16 shifts between layers (with the right sign in 16 of the 16 of 0.3 eV or more) and 0.42 eV (42% of a typical shift of 1 eV) in 38 lines counted from another element's or from a metal's Fermi level. Our marks are 25% with nine right signs in ten for each of the first two groups, and 0.5 eV for the third. By those, the first misses. Without GeO₂'s values, whose miss led us to change Ge's PAW file, the first group was 0.29 eV (26.6%) off, and the first misses. 49 more measured values have no calculated one. A measured peak's assignment to a bonding is itself often inferred, and some were measured on another shell, as Ga's and Ge's 3d. Of the shifts in the first two groups, W's 3 were 0.08 eV (22%) off, too small. As a test of the frozen core, HSE06's shifts between gas molecules were set against all-electron ΔSCF in PySCF: W 4f was, in one shift, 0.20 eV (5%) too large. Each value is one atom's, in one small model, and atoms of one bonding differ by a few tenths of an eV in a glass. The core is frozen but for the hole."], "members": [{"member": "a vacancy of O (built at O83), 2.1 Å into the orthorhombic Hf₀.₅Zr₀.₅O₂ from the electrode's outer plane at interface 1: W67, 2.4 Å from the defect's centre, with bonds to eight W and two O", "r²SCAN": -0.17, "LAK": -0.17, "PBEsol": -0.18}, {"member": "a vacancy of O (built at O250), 1.4 Å outside the electrode's outer plane at interface 2: W5, 2.1 Å from the defect's centre, with bonds to six W and two O", "note": "With the defect, the defect has rebonded, and left the site at which it was built; O273 lies 2.6 Å from its own site in the clean stack; O273 has moved onto the site of O250.", "r²SCAN": -0.11, "LAK": -0.13, "PBEsol": -0.08}], "agreement": {"margin": 0.1, "all methods": {"on_each_member's_sign": {"agree": 1, "disagree": 0, "too_close_to_tell": 1}, "on_each_pair's_order": {"agree": 0, "disagree": 0, "too_close_to_tell": 1}}, "LAK against r²SCAN": {"on_each_member's_sign": {"agree": 2, "disagree": 0}, "on_each_pair's_order": {"agree": 0, "disagree": 0, "too_close_to_tell": 1}, "mean_difference": -0.01, "mean_absolute_difference_as_percent_of_the_mean_size": 7.1, "mean_absolute_difference_in_changes_between_members_as_percent_of_their_mean_size": null}, "PBEsol against r²SCAN": {"on_each_member's_sign": {"agree": 1, "disagree": 0, "too_close_to_tell": 1}, "on_each_pair's_order": {"agree": 0, "disagree": 0, "too_close_to_tell": 1}, "mean_difference": 0.01, "mean_absolute_difference_as_percent_of_the_mean_size": 14.3, "mean_absolute_difference_in_changes_between_members_as_percent_of_their_mean_size": null}}}, {"quantity": "the change that the defect makes in an atom's Hf 4f binding energy, in eV", "methods_and_checks": ["XPS binding energies by ΔSCF in VASP 6.6.1, with plane waves to 420 eV and PAW potentials, in the meta-GGA r²SCAN, the meta-GGA LAK and the GGA PBEsol, each self-consistent. A binding energy is the total energy with one core electron taken from one atom, less the ground state's, with the atoms held. The valence electrons relax about the hole. The hole is spherical and has no spin, and the other core electrons are frozen, so there are no multiplets, spin–orbit splittings, satellites or widths. The structures were relaxed beforehand in our DFT code's r²SCAN. The runs have the one k-point (¼, ¼, 0), 0.2 eV of Gaussian smearing and no spin. The electron goes to the Fermi level, so the cell stays neutral. The hole's periodic images are removed by this study's own model of a Gaussian charge between grounded plates, with the oxide's calculated optical permittivity. The metal's electrons screen the hole, partly on its own atom, whose gain is counted in the bands within about 1 eV of the Fermi level. Holes are made only in the metal and within about 5.5 Å of it, since in so small a cell a further one and its images can pull the oxide's conduction band down to the Fermi level. The defect has the lowest form that a search found near its site, from starts that were built by rule or proposed by learned potentials. It's named as it was built, and its bonds show what it became. Only a few of the added and near atoms have a hole. Most near ones were picked for a bond to an added atom or for the largest change of their potential in our DFT code, so they aren't typical. The Fermi level sets its charge. Its own images are removed by that model too, with the static permittivity and a charge that is fitted to the far atoms' levels. Each binding energy is calculated as a difference from the same line in a gas. A shift uses no measured value. Against measurements, this study's HSE06 values (r²SCAN's at metals) were off on average by 0.32 eV (28.4%) in 55 shifts of atoms at interfaces or defects (with the right sign in 50 of the 51 of 0.3 eV or more), 0.33 eV (12.1%) in 16 shifts between layers (with the right sign in 16 of the 16 of 0.3 eV or more) and 0.42 eV (42% of a typical shift of 1 eV) in 38 lines counted from another element's or from a metal's Fermi level. Our marks are 25% with nine right signs in ten for each of the first two groups, and 0.5 eV for the third. By those, the first misses. Without GeO₂'s values, whose miss led us to change Ge's PAW file, the first group was 0.29 eV (26.6%) off, and the first misses. 49 more measured values have no calculated one. A measured peak's assignment to a bonding is itself often inferred, and some were measured on another shell, as Ga's and Ge's 3d. As a test of the frozen core, HSE06's shifts between gas molecules were set against all-electron ΔSCF in PySCF: Hf 4f was, on average over 3 shifts, 0.29 eV (21%) too large. Each value is one atom's, in one small model, and atoms of one bonding differ by a few tenths of an eV in a glass. The core is frozen but for the hole."], "members": [{"member": "a vacancy of O (built at O234), 3.9 Å into the orthorhombic Hf₀.₅Zr₀.₅O₂ from the electrode's outer plane at interface 2: Hf245, 2.3 Å from the defect's centre, with bonds to seven O", "note": "With the defect, 11 bonds beyond the defect's own atoms have formed or broken, so the changes include a rearrangement of the stack. In r²SCAN, LAK and PBEsol the hole on Hf245 with the defect takes much of an electron from the metal, so its line is a well-screened state's, up to about 1 eV under the poorly screened one.", "r²SCAN": -0.03, "LAK": -0.03, "PBEsol": -0.05}, {"member": "a vacancy of O (built at O250), 1.4 Å outside the electrode's outer plane at interface 2: Hf240, 2.1 Å from the defect's centre, with bonds to six O", "note": "With the defect, the defect has rebonded, and left the site at which it was built; O273 lies 2.6 Å from its own site in the clean stack; O273 has moved onto the site of O250.", "r²SCAN": -0.22, "LAK": -0.23, "PBEsol": -0.21}], "agreement": {"margin": 0.1, "all methods": {"on_each_member's_sign": {"agree": 1, "disagree": 0, "too_close_to_tell": 1}, "on_each_pair's_order": {"agree": 1, "disagree": 0}}, "LAK against r²SCAN": {"on_each_member's_sign": {"agree": 1, "disagree": 0, "too_close_to_tell": 1}, "on_each_pair's_order": {"agree": 1, "disagree": 0}, "mean_difference": -0.005, "mean_absolute_difference_as_percent_of_the_mean_size": 4.0, "mean_absolute_difference_in_changes_between_members_as_percent_of_their_mean_size": 5.3}, "PBEsol against r²SCAN": {"on_each_member's_sign": {"agree": 1, "disagree": 0, "too_close_to_tell": 1}, "on_each_pair's_order": {"agree": 1, "disagree": 0}, "mean_difference": -0.005, "mean_absolute_difference_as_percent_of_the_mean_size": 12.0, "mean_absolute_difference_in_changes_between_members_as_percent_of_their_mean_size": 15.8}}}]}